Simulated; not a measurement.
{"material": "amorphous Al₆₁Hf₃₀Zr₉ oxide", "family": "amorphous high-κ oxides", "design": {"base": "Al", "second": "Zr", "second_percent": 9, "third": "Hf", "third_percent": 30, "fourth": null, "fourth_percent": 0, "nitrogen": 0}, "nominal_atomic_percent": {"Al": 22.63, "Hf": 11.13, "O": 62.89, "Zr": 3.34}, "method": "One cell of this glass, which learned potentials quenched from the melt and DFT then relaxed. One cell's values scatter about the glass's. Springs kept the hot anions from pairing. So fast a quench leaves more disorder than a real glass has, and the composition may really crystallise or unmix. VASP then calculated the cells in r²SCAN+rVV10 at one k-point, without spin. A cell counts as relaxed if no force is over 0.15 eV/Å. A learned potential proposes how the ions follow a strain or a field, and directions in which it slides are pinned. That can leave one cell's modulus a fifth too high. The moduli are Voigt's averages, an upper bound. Neighbours are counted within 1.32 times the cation's usual distance to its three nearest anions, and their means are over the cations. The mean bond length averages each kind of bond's median. The formation energy is from the elements' crystals and molecules, whose runs had their own cutoff and k-meshes, with no correction. The electrons' responses are plain r²SCAN's. The spectrum is of independent electrons on a finer mesh, with the empty bands raised by HSE06's shift. Tauc's line is fitted where α is 30,000 to 200,000 per cm, and no gap is given where it ends well below the cells' lowest transitions. The index is at 633 nm, from ε∞ in a finite field, with that spectrum's dispersion.", "check_against_measurements": {"summary": "Against measurements on dense films and bulk glasses of oxides and oxynitrides, this method's mean error, and its root-mean-square error in a change, were: density 1% low and 5% (45 cases); Young's modulus 18% low and 21% (29 cases); index 1% high and 3% (34 cases); dielectric constant κ 3% low and 37% (76 cases); Tauc gap 13% low and 23% (31 cases, and 1 with no value). Over amorphous materials of all sorts, they were 1% high and 2% for 50 bond lengths, and 1% high and 13% for 53 coordination numbers. No formation energy or thermal conductivity was compared.", "properties": {"density": {"bar": "met", "least_change_taken_as_resolved": "12%"}, "Young's modulus": {"bar": "missed, with an error in a change of 21% (23% among films), against a bar of 11% and 64% for predicting no change", "least_change_taken_as_resolved": "26%"}, "refractive index": {"bar": "missed, with an error in a change of 4.1% among films, against a bar of 3.5% and 19% for predicting no change", "least_change_taken_as_resolved": "7%"}, "dielectric constant κ": {"bar": "missed, with an error in a change of 37% (45% among films), against a bar of 15% and 90% for predicting no change", "least_change_taken_as_resolved": "57%"}, "Tauc gap": {"bar": "missed, with an error in a change of 23%, against a bar of 9% and 39% for predicting no change", "least_change_taken_as_resolved": "26%"}, "mean bond length": {"bar": "missed, with an error in a change of 2.7% among films, against a bar of 2% and 22% for predicting no change", "least_change_taken_as_resolved": "4%"}, "mean coordination number": {"bar": "missed, with an error in a change of 13% (15% among films), against a bar of 10% and 69% for predicting no change", "least_change_taken_as_resolved": "17%"}}}, "atoms_in_the_cell": {"Al": 22, "Hf": 11, "O": 61, "Zr": 3}, "density_g_per_cm3": 5.949, "youngs_modulus_gpa": 195.588, "mean_coordination": 5.75, "mean_bond_length_angstrom": 1.977, "formation_energy_ev_per_atom": -3.456, "static_dielectric_constant": 14.561, "refractive_index": 1.9, "tauc_gap_ev": 5.352, "bulk_modulus_gpa": 151.733, "shear_modulus_gpa": 76.095, "electronic_dielectric_constant": 3.532, "hse06_gap_between_levels_at_gamma_ev": 5.533, "failures": [], "structure_from_the_learned_potential": {"cubic_cell_side_angstrom": 10.218, "positions_angstrom": {"Al": [[10.079, 3.095, 9.508], [9.411, 8.967, 0.552], [4.794, 9.8, 9.3], [0.538, 2.149, 6.447], [9.898, 6.068, 0.693], [7.596, 1.192, 9.495], [3.985, 7.55, 1.303], [6.27, 3.102, 7.435], [6.728, 8.2, 5.477], [7.173, 2.048, 3.699], [4.125, 2.178, 3.065], [8.853, 9.525, 3.431], [1.538, 2.288, 3.839], [4.735, 9.632, 6.475], [10.206, 10.198, 8.232], [3.677, 7.499, 8.364], [7.75, 1.018, 6.216], [0.578, 7.525, 8.483], [3.54, 3.928, 5.615], [5.032, 4.635, 2.404], [7.774, 3.427, 1.443], [6.366, 0.103, 1.664]], "Hf": [[1.709, 9.658, 5.862], [1.786, 0.345, 0.923], [3.072, 1.95, 8.576], [3.883, 9.405, 3.437], [9.77, 4.531, 3.683], [1.613, 4.868, 7.777], [5.062, 4.553, 9.636], [9.491, 7.125, 5.643], [2.189, 4.454, 1.057], [1.098, 7.809, 2.887], [3.883, 6.802, 5.045]], "O": [[8.496, 2.676, 10.123], [2.507, 3.111, 6.919], [10.169, 8.801, 4.505], [9.403, 7.466, 1.857], [5.065, 8.509, 4.835], [0.398, 3.341, 5.021], [7.267, 1.669, 1.899], [0.131, 9.745, 2.056], [0.507, 6.276, 4.128], [8.159, 0.685, 4.297], [5.132, 0.693, 2.873], [7.204, 2.664, 5.609], [9.403, 0.947, 6.893], [3.954, 8.31, 9.905], [8.449, 5.448, 5.064], [8.817, 5.008, 1.599], [0.162, 3.32, 7.799], [0.858, 9.293, 9.707], [5.157, 3.847, 6.286], [8.85, 10.167, 9.462], [3.666, 7.175, 3.057], [2.102, 6.696, 8.742], [5.892, 6.485, 5.852], [5.497, 8.499, 8.004], [2.911, 4.058, 9.372], [4.286, 0.489, 7.825], [3.567, 0.185, 5.264], [0.322, 8.714, 7.19], [1.52, 0.814, 7.604], [4.318, 5.009, 4.203], [2.736, 5.491, 6.173], [9.505, 7.317, 9.661], [4.069, 5.714, 1.028], [1.026, 3.494, 2.514], [2.529, 1.088, 2.717], [6.331, 5.789, 3.026], [0.464, 4.704, 9.941], [6.818, 6.912, 0.037], [8.109, 3.489, 3.297], [5.446, 8.568, 1.934], [7.892, 9.336, 1.777], [3.294, 8.306, 6.819], [6.202, 4.131, 1.012], [6.527, 9.932, 6.09], [7.164, 1.66, 7.883], [1.344, 6.237, 1.52], [1.203, 2.045, 10.084], [3.494, 0.678, 10.174], [6.785, 4.661, 8.308], [2.618, 8.837, 1.79], [7.814, 8.065, 4.074], [7.919, 7.681, 6.795], [6.19, 0.283, 10.13], [4.966, 2.81, 8.71], [2.318, 8.309, 4.505], [3.115, 2.791, 4.382], [3.764, 3.396, 1.805], [1.013, 1.054, 4.995], [5.662, 3.119, 3.512], [0.137, 6.184, 7.218], [4.713, 6.09, 8.398]], "Zr": [[6.683, 6.796, 8.224], [7.237, 7.223, 1.984], [6.489, 4.656, 4.868]]}}, "structure_relaxed_by_dft": {"cubic_cell_side_angstrom": 10.204, "positions_angstrom": {"Al": [[10.056, 3.098, 9.494], [9.392, 8.951, 0.551], [4.784, 9.784, 9.283], [0.553, 2.15, 6.437], [9.878, 6.059, 0.691], [7.579, 1.199, 9.496], [3.967, 7.542, 1.297], [6.267, 3.083, 7.413], [6.715, 8.187, 5.469], [7.152, 2.039, 3.691], [4.117, 2.175, 3.052], [8.845, 9.51, 3.429], [1.529, 2.292, 3.828], [4.736, 9.623, 6.465], [10.188, 10.186, 8.214], [3.68, 7.481, 8.348], [7.743, 1.014, 6.208], [0.591, 7.534, 8.497], [3.528, 3.925, 5.603], [5.024, 4.633, 2.403], [7.772, 3.423, 1.449], [6.357, 0.102, 1.664]], "Hf": [[1.709, 9.648, 5.861], [1.77, 0.345, 0.92], [3.071, 1.951, 8.567], [3.875, 9.395, 3.43], [9.755, 4.531, 3.672], [1.604, 4.866, 7.764], [5.059, 4.537, 9.625], [9.482, 7.115, 5.644], [2.183, 4.447, 1.046], [1.099, 7.787, 2.883], [3.864, 6.8, 5.04]], "O": [[8.479, 2.682, 10.113], [2.488, 3.093, 6.896], [10.153, 8.787, 4.505], [9.389, 7.453, 1.859], [5.054, 8.495, 4.828], [0.402, 3.346, 5.014], [7.259, 1.667, 1.886], [0.124, 9.734, 2.053], [0.519, 6.266, 4.136], [8.145, 0.685, 4.291], [5.139, 0.701, 2.879], [7.184, 2.66, 5.612], [9.4, 0.938, 6.87], [3.95, 8.299, 9.89], [8.442, 5.44, 5.058], [8.819, 4.989, 1.608], [0.16, 3.312, 7.789], [0.862, 9.254, 9.681], [5.139, 3.839, 6.28], [8.853, 10.175, 9.463], [3.656, 7.166, 3.048], [2.108, 6.683, 8.74], [5.883, 6.479, 5.854], [5.474, 8.483, 7.979], [2.91, 4.047, 9.35], [4.274, 0.486, 7.812], [3.567, 0.19, 5.259], [0.325, 8.698, 7.181], [1.521, 0.811, 7.601], [4.305, 5.009, 4.195], [2.735, 5.484, 6.169], [9.479, 7.304, 9.648], [4.061, 5.709, 1.026], [1.023, 3.484, 2.503], [2.533, 1.079, 2.706], [6.329, 5.776, 3.032], [0.462, 4.707, 9.92], [6.802, 6.891, 0.042], [8.106, 3.469, 3.301], [5.432, 8.566, 1.936], [7.879, 9.321, 1.776], [3.277, 8.284, 6.801], [6.2, 4.127, 1.02], [6.522, 9.916, 6.078], [7.162, 1.647, 7.876], [1.339, 6.228, 1.514], [1.197, 2.05, 10.075], [3.483, 0.668, 10.161], [6.783, 4.647, 8.288], [2.606, 8.823, 1.775], [7.803, 8.054, 4.066], [7.909, 7.681, 6.787], [6.18, 0.275, 10.115], [4.971, 2.792, 8.7], [2.316, 8.317, 4.482], [3.106, 2.795, 4.362], [3.764, 3.389, 1.784], [1.017, 1.055, 4.978], [5.651, 3.119, 3.503], [0.139, 6.182, 7.222], [4.709, 6.071, 8.387]], "Zr": [[6.683, 6.772, 8.202], [7.213, 7.221, 1.986], [6.476, 4.656, 4.87]]}}, "run_times": ["melt and quench on the learned potential PET-MAD-S 1.6 (with VASP's single points, to correct its pressure), 6 runs (97 to 102 atoms): 7,109 to 8,109 s each on 4 vCPUs (AMD EPYC).", "r²SCAN+rVV10 relaxation in VASP, 6 runs (97 to 102 atoms): 362 to 947 s each on 16 vCPUs (AMD EPYC, Intel Xeon).", "r²SCAN response to a field in VASP, 4 runs (97 to 102 atoms): 621 to 2,028 s each on 16 vCPUs (AMD EPYC, Intel Xeon).", "r²SCAN+rVV10 force constants in VASP, 4 runs (97 to 102 atoms): 512 to 631 s each on 16 vCPUs (AMD EPYC, Intel Xeon).", "r²SCAN+rVV10 elastic constants in VASP, 6 runs (97 to 102 atoms): 672 to 2,283 s each on 16 vCPUs (AMD EPYC, Intel Xeon).", "HSE06 levels in VASP, 4 runs (97 to 102 atoms): 154 to 239 s each on 16 vCPUs (AMD EPYC, Intel Xeon).", "r²SCAN optical spectrum in VASP, 4 runs (97 to 102 atoms): 417 to 863 s each on 16 vCPUs (AMD EPYC)."]}